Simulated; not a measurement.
{"formula": "AsSF", "space_group": "P2_1/m", "property": "point defect", "of": {"defect": "interstitial F"}, "method": {"name": "HSE06 supercell at one k-point, with the atoms held where r²SCAN+rVV10 left them after a search in PBEsol, and corrected for its size", "program": "VASP 6.6.1, with our DFT code for the band gap and the permittivities, and pydefect 0.10.1 for the correction", "known_error": "This sort of defect wasn't checked systematically, but donors' levels deeper than 0.1 eV were 0.3 eV from measured ones on average, and anion vacancies' 0.5 eV; it binds localised holes less deeply than our study in r²SCAN, by up to 2 eV in the widest gaps."}, "notes": ["Charges from +1 to −1 were calculated, in a supercell of 48 atoms whose images lie 10.4 Å apart. There, at one mean-value k-point, away from Γ, VASP relaxed nine defect structures with PBEsol, and then, with r²SCAN+rVV10, the best at each charge that the defect held. A relaxation stops, often at its first step in the second functional, once it is predicted to gain under 4 meV more in the first or 8 meV in the second, and that gain is counted. One that runs out of steps may have up to 50 meV left. The size correction (after Kumagai and Oba) uses a static permittivity of 3.9 to 9.7 by axis.", "Only its likeliest places were calculated, so a lower one may have been missed. Only the nearest neighbours are listed, so longer bonds may be left out.", "The remaining notes are on the crystal's structure and ground state.", "The gap in r²SCAN+rVV10 is typically 20 to 30% too narrow, by our tests."], "caution": "Some of these results are doubtful; see the notes after them.", "structure": {"cell": {"a": 4.668, "b": 3.266, "c": 8.117, "beta": 92.7}, "sites": [["As", "2e", 0.2366, 0.25, 0.1702], ["S", "2e", 0.764, 0.25, 0.6393], ["F", "2e", 0.6166, 0.25, 0.1407]], "relaxed_in": "r²SCAN+rVV10", "starting_structure": "a calculated one from the Alexandria database"}, "values": {"host_band_gap_eV": 3.45, "stable_charges": [1, -1], "transition_levels": [{"charges": "+1/-1", "above_valence_band_eV": 1.16, "below_conduction_band_eV": 2.29}]}, "ground_state": {"method": "r²SCAN+rVV10", "program": "our DFT code", "energy_above_hull_meV_per_atom": 54, "magnetic_order": "none"}, "notes_on_the_results": {"notes": ["VASP then ran HSE06 on four of the defect's structures and on the perfect cell, with the atoms held. Those are the states that were stable in r²SCAN or might become so, and the hybrid hasn't tested any other charge. The valence-band top is the perfect cell's highest level, moved by r²SCAN's step from its k-point to the true top, and the gap of 3.4 eV is HSE06's by our DFT code.", "As the Fermi level rises through the gap, the defect's charge goes from +1 to −1. (+1/−1) lies 1.16 eV above the valence-band top and 2.29 eV below the conduction-band bottom. It takes more than one electron at once (negative U), and there the charge 0 lies 0.13 eV higher.", "Counting from the valence-band top, the study from r²SCAN+rVV10's energies, in the same gap, has (+1/0) unsettled at 0.92 eV; (0/−1) at 1.14 eV. That study's energy at a charge of 0 isn't plain r²SCAN's, whose self-interaction tends to spread a carrier. The trapped hole's energy is taken from its orbital, as calculated in the same structure without that carrier.", "At a charge of −1, it has 1 As at 1.78 Å, and one S atom has moved 0.8 Å away from it. At a charge of +1, it has 1 As at 1.70 Å, and one F atom has moved 1.1 Å off its site.", "With self-interaction taken out, the study in r²SCAN traps a hole 1.14 eV from the valence-band top, at a charge of 0. Methods can differ by half an eV or more on such a carrier, even on one structure.", "At a charge of +1 at least one starting structure didn't settle, or rearranged the whole cell, and is left out.", "HSE06 often makes so wide a gap too narrow, by a few tenths of an eV or, in the widest, by over 2 eV, so levels may lie further from one edge or both than is given, and one just inside the true gap may be missed.", "The remaining notes are on the crystal's structure and ground state.", "The crystal's relaxation began in space group P-1 with 6 atoms in the primitive cell, and ended within 0.03 Å of the higher symmetry of space group P2_1/m.", "Started from a learned potential's guess instead, DFT relaxes the crystal into another form, with space group C2/m and 20.57 Å³ per atom, which is 5 meV per atom lower."]}, "run_times": {"this_property": ["Our DFT code, r²SCAN single point, 2 runs (6 atoms): 9 s (80 k-points) and 17 s (324 k-points) on 4 vCPUs (AMD EPYC).", "Our DFT code, r²SCAN single point with band energies, 3 runs (6 atoms, 80 k-points): from 10 s (bands at 75 k-points) to 12 s (bands at 60 k-points) on 4 vCPUs (AMD EPYC), summing to 33 s.", "Our DFT code, HSE06 single point with band energies (6 atoms, 80 k-points, bands at 6 k-points): 47 s on 16 vCPUs (AMD EPYC).", "Our DFT code, r²SCAN single point with band energies (6 atoms, 144 k-points, bands at 4 k-points): 13 s on 4 vCPUs (Intel Xeon).", "Our DFT code, r²SCAN DFPT Γ-point phonons, permittivity and Born charges with their ground state (6 atoms, 120 k-points, further k-points of its own for the field's response): 19 s on 16 vCPUs (AMD EPYC).", "pydefect, finite-size charge corrections, 17 runs: 1 to 3 s each on 4 vCPUs (AMD EPYC), summing to 33 s.", "Its runs, timed or not, include those on the perfect crystal, and the semilocal search for the defect's structures."]}}